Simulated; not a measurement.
{"formula": "NaPbYBr6", "space_group": "P-31c", "property": "relaxed structure and formation energy", "method": {"name": "r²SCAN+rVV10", "program": "dft"}, "notes": ["A learned potential took the relaxation's first steps, and DFT finished it. No distortion of lower symmetry was looked for, except any that an order of spins or orbitals brings, so the crystal may be unstable against one.", "The values with spin–orbit coupling rest on a further run, with no atom moved. All the others leave it out. In our tests on four compounds of Pb, formation energies lay 0.12 eV per atom below measured enthalpies on average without the coupling, and 0.03 below with it.", "The hull is built from a list of measured and predicted phases of these elements, in the same method. Most of those were relaxed by a learned potential and then loosely by DFT, which in a few left the potential's cell as it was.", "In our tests the cohesive energies of 22 transition metals missed by 0.4 eV per atom on average, and a compound carries its elements' errors in proportion.", "Without spin–orbit coupling, which lowers free atoms of Tl, Pb, Bi and Po, the cohesive energy is too high.", "The formation energy is relative to bcc Na, fcc Pb, hcp Y (ferromagnetic in r²SCAN+rVV10, unlike the real metal; the moments lower that metal by about 40 meV per Y atom) and solid Br₂.", "Our list of phases has no other structure of this formula, so none was compared.", "The gap of a halide in r²SCAN+rVV10 is typically 25 to 35% too narrow, by our tests.", "With spin–orbit coupling a gap in r²SCAN+rVV10 is usually too narrow, so it needn't be nearer the real one than the gap without."], "values": {"formation_energy_eV_per_atom": -1.677, "energy_above_hull_meV_per_atom": 21, "cohesive_energy_eV_per_atom": 3.62, "band_gap_eV": 3.65, "gap_is_direct": false, "least_direct_gap_eV": 3.89, "density_g_per_cm3": 4.51, "volume_Å3_per_atom": 32.68, "magnetic_order": "none", "formation_energy_with_spin_orbit_eV_per_atom": -1.642, "band_gap_with_spin_orbit_eV": 2.96, "least_direct_gap_with_spin_orbit_eV": 3.05, "dimensions_of_bonding": 3, "is_polar": false, "nearest_neighbours_Å": {"Y–Br": 2.8, "Na–Br": 2.9, "Pb–Br": 3.02}, "neighbours": {"Na": "6 Br at 2.90 Å [NaBr₆ octahedron, angles 83 to 92°]", "Pb": "6 Br at 3.02 Å [PbBr₆ octahedron, angles 86 to 94°]", "Y": "6 Br at 2.80 Å [YBr₆ octahedron]", "Br": "1 Y at 2.80 Å, 1 Na at 2.90 Å and 1 Pb at 3.02 Å"}, "lowest_mixture_of_other_formulas": [{"formula": "YBr3", "space_group": "C2/m", "share_of_atoms": 0.444, "formation_energy_eV_per_atom": -2.13, "structure_is_from": "the Materials Project"}, {"formula": "PbBr2", "space_group": "Pnma", "share_of_atoms": 0.333, "formation_energy_eV_per_atom": -1.055, "structure_is_from": "the Materials Project"}, {"formula": "NaBr", "space_group": "Fm-3m", "share_of_atoms": 0.222, "formation_energy_eV_per_atom": -1.8, "structure_is_from": "the Materials Project"}], "energy_above_that_mixture_meV_per_atom": 21}, "structure": {"cell": {"a": 7.248, "c": 12.929}, "sites": [["Na", "2c", "1/3", "2/3", 0.25], ["Pb", "2b", 0, 0, 0], ["Y", "2d", "2/3", "1/3", 0.25], ["Br", "12i", 0.0113, 0.357, 0.6261]], "relaxed_in": "r²SCAN+rVV10", "before_relaxation": {"source": "a calculated one from the Alexandria database", "space_group": "P-31c", "cell": {"a": 7.397, "c": 13.12}, "sites": [["Na", "2c", "1/3", "2/3", 0.25], ["Pb", "2b", 0, 0, 0], ["Y", "2d", "2/3", "1/3", 0.25], ["Br", "12i", 0.0167, 0.3567, 0.6275]]}}, "notes_on_the_results": {"notes": ["Through its 6 Br, Na shares edges with 3 Y, and corners with 6 Pb. Through its 6 Br, Pb shares corners with 6 Na and 6 Y. Through its 6 Br, Y shares edges with 3 Na, and corners with 6 Pb.", "No moments survive from a start with parallel spins.", "The band gap is indirect, from Γ to M. The least direct gap lies at Γ."], "on_the_method": {"known_error": "On compounds with a large volume per atom in our tests, it missed measured formation enthalpies by 0.06 eV per atom and volumes by 1.7% on average. Its competing phases and elements may have used any of our builds. Put on one zero, their energies agreed within 0.13 meV per atom in nine of ten, but about one magnetic run in fifty ended in another state."}}, "run_times": {"relaxation_and_ground_state": ["The learned potential PET-MAD, first guess at the structure, which DFT may not use (18 atoms): 13 s on 4 vCPUs (AMD EPYC).", "r²SCAN+rVV10 single point, 2 runs (18 atoms): 7 s (75 k-points) and 10 s (32 k-points, spin-polarised) on 16 vCPUs (Intel Xeon).", "r²SCAN+rVV10 single point (18 atoms, 12 k-points): 19 s on 4 vCPUs (Intel Xeon).", "r²SCAN+rVV10 relaxation (18 atoms, 32 k-points, 5 steps): 8 s on 16 vCPUs (Intel Xeon).", "r²SCAN+rVV10 single point with band energies, 2 runs (18 atoms, 32 k-points): 5 s (bands at 9 k-points) and 8 s (bands at 25 k-points) on 16 vCPUs.", "r²SCAN+rVV10+SOC single point with band energies, 2 runs (18 atoms, 12 k-points): 16 s (bands at 8 k-points) and 24 s (with a search for the band edges over many further k-points) on 16 vCPUs (Intel Xeon).", "Together these used 23 vCPU-minutes."]}}